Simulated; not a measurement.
{"formula": "Mg2TeSe", "space_group": "I-42d", "property": "point defect", "of": {"defect": "F on Te's site"}, "method": {"name": "HSE06 supercell at one k-point, with the atoms held where r²SCAN+rVV10 left them after a search in PBEsol, and corrected for its size", "program": "VASP 6.6.1, with our DFT code for the band gap and the permittivities, and pydefect 0.10.1 for the correction", "known_error": "Twenty donors' levels were 0.13 eV from measured ones on average, but the eight deeper than 0.1 eV were 0.3 off and the worst 1.2."}, "notes": ["Charges from +1 to −3 were calculated, in a supercell of 48 atoms whose images lie 11.6 Å apart. There, at one mean-value k-point, away from Γ, VASP relaxed 19 defect structures with PBEsol, and then, with r²SCAN+rVV10, the best at each charge that the defect held. A relaxation stops, often at its first step in the second functional, once it is predicted to gain under 4 meV more in the first or 8 meV in the second, and that gain is counted. One that runs out of steps may have up to 50 meV left. The size correction (after Kumagai and Oba) uses a static permittivity of 7.0 to 7.1 by axis.", "Only the nearest neighbours are listed, so longer bonds may be left out.", "The remaining notes are on the crystal's structure and ground state.", "The gap in r²SCAN+rVV10 is typically 20 to 30% too narrow, by our tests.", "With spin–orbit coupling a gap in r²SCAN+rVV10 is usually too narrow, so it needn't be nearer the real one than the gap without."], "caution": "Some of these results are doubtful; see the notes after them.", "structure": {"cell": {"a": 6.189, "c": 12.314}, "sites": [["Mg", "8d", 0.2773, 0.25, 0.125], ["Te", "4a", 0, 0, 0], ["Se", "4b", 0, 0, 0.5]], "relaxed_in": "r²SCAN+rVV10", "starting_structure": "a calculated one from the Alexandria database"}, "values": {"host_band_gap_eV": 3.27, "stable_charges": [1, -1], "further_charges_may_be_stable": true, "transition_levels": [{"charges": "+1/-1", "above_valence_band_eV": 2.61, "below_conduction_band_eV": 0.66}]}, "ground_state": {"method": "r²SCAN+rVV10", "program": "our DFT code", "energy_above_hull_meV_per_atom": 22, "magnetic_order": "none"}, "notes_on_the_results": {"notes": ["VASP then ran HSE06 on four of the defect's structures and on the perfect cell, with the atoms held. Those are the states that were stable in r²SCAN or might become so, and the hybrid hasn't tested any other charge. The valence-band top is the perfect cell's highest level, moved by r²SCAN's step from its k-point to the true top, and the gap of 3.3 eV is HSE06's by our DFT code. These values leave out spin–orbit coupling, which narrows the ground state's gap by 0.17 eV.", "As the Fermi level rises through the gap, the defect's charge goes from +1 to −1. (+1/−1) lies 2.61 eV above the valence-band top and 0.66 eV below the conduction-band bottom. It takes more than one electron at once, but there the charge 0 lies 0.02 eV higher, so near that a negative U isn't shown.", "Counting from the valence-band top, the study from r²SCAN+rVV10's energies, in the same gap, has (+1/0) at 2.46 eV; (0/−1) at 2.62 eV.", "At a charge of +1, it has 2 Mg at 1.94 Å, where Te had 4 Mg at 2.78 Å (of which 2 Mg are now 4.10 to 4.13 Å away), and lies 1.0 Å off the site. At a charge of −1, it has 2 Mg at 1.90 Å, where Te had 4 Mg at 2.78 Å (of which 2 Mg are now 3.49 to 3.55 Å away), and lies 1.6 Å off the site.", "HSE06 often makes so wide a gap too narrow, by a few tenths of an eV or, in the widest, by over 2 eV, so levels may lie further from one edge or both than is given, and one just inside the true gap may be missed.", "The remaining notes are on the crystal's structure and ground state.", "An estimate puts this formula's other structure higher. It rests on a stored DFT result in our DFT code's r²SCAN, shifted by a fit to the scale of our DFT code's r²SCAN+rVV10. Only the shift depends on a structure that a learned potential relaxed."]}, "run_times": {"this_property": ["Our DFT code, r²SCAN single point, 2 runs (8 atoms): 7 s (36 k-points) and 9 s (144 k-points) on 4 vCPUs (AMD EPYC).", "Our DFT code, r²SCAN single point with band energies, 3 runs (8 atoms): from 10 s (36 k-points, bands at 9 k-points) to 12 s (36 k-points, bands at 49 k-points) on 4 vCPUs (AMD EPYC), summing to 33 s.", "Our DFT code, HSE06 single point with band energies (8 atoms, 3×3×3 k-mesh, bands at 2 k-points): 22 s on 16 vCPUs (AMD EPYC).", "Our DFT code, r²SCAN DFPT Γ-point phonons, permittivity and Born charges with their ground state (8 atoms, 36 k-points, further k-points of its own for the field's response): 87 s on 4 vCPUs (AMD EPYC).", "pydefect, finite-size charge corrections, 22 runs: 2 to 3 s each on 4 vCPUs (AMD EPYC), summing to 55 s.", "Its runs, timed or not, include those on the perfect crystal, and the semilocal search for the defect's structures."]}}